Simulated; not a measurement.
{"formula": "Zr2Ga3", "space_group": "Fdd2", "property": "phonon spectrum", "method": {"name": "harmonic phonons by finite displacements in r²SCAN", "program": "The DFT code for the forces and phonopy 4.13 for the interpolation, with our own scripts for the force constants and sums", "known_error": "In our tests on crystals that r²SCAN makes metals without moments, the entropy at 298 K was typically 2% from the measured one and at worst 13% too low (13 crystals), the highest optical frequency at Γ, without any longitudinal shift, typically 4% and at worst 14% (14), and the zone's boundary wasn't tested."}, "notes": ["The force constants are from frozen waves at 5 distinct wavevectors, on a superlattice that is at least 10 Å across.", "The electrons are smeared by 0.15 eV, which weakens any anomaly that comes from the Fermi surface.", "The sums over the modes are given whether or not the crystal survives to each temperature, and leave out anharmonicity, thermal expansion and the electrons' part.", "The k-points can move a metal's low modes far: in our tests a denser mesh raised one by half in one metal, and made a large imaginary one real in another.", "An instability that the Fermi surface causes between the calculated wavevectors could be missed, as could a weak one to a uniform strain.", "The Debye temperature is that of a Debye spectrum with the same mean frequency, and can lie far from the usual one, which rests on the sound waves.", "The dispersion's lines are in the reciprocal axes of the conventional cell, and run from Γ up to the wave that doubles the primitive cell. A point with * is interpolated, which is least sure for the lowest branches, and can make a real mode imaginary.", "Wavevectors q are in the reciprocal axes of the conventional cell. After ≡ comes the shortest equivalent one."], "values": {"has_imaginary_modes": false, "highest_frequency_cm-1": 249, "optical_frequencies_at_gamma_cm-1": [83, 87, 105, 113, 131, 133, 135, 139, 140, 144, 148, 163, 164, 169, 174, 177, 180, 190, 193, 202, 206, 209, 225, 226, 227, 247, 247], "frequencies_at_zone_boundary_cm-1": {"q = (0, 1, 0)": [60, 60, 73, 73, 102, 102, 121, 121, 123, 123, 133, 133, 150, 150, 165, 165, 169, 169, 177, 177, 190, 190, 206, 206, 215, 215, 227, 227, 249, 249], "q = (1/2, 1/2, 1/2)": [78, 87, 94, 96, 108, 116, 120, 121, 129, 141, 148, 148, 159, 163, 167, 169, 174, 176, 182, 185, 189, 195, 201, 207, 210, 214, 218, 219, 242, 244], "q = (1, 0, 0)": [79, 79, 90, 90, 112, 112, 120, 120, 145, 145, 151, 151, 157, 157, 171, 171, 180, 180, 184, 184, 193, 193, 205, 205, 207, 207, 217, 217, 239, 239], "q = (0, 0, 1) ≡ (1, 1, 0)": [88, 88, 95, 95, 120, 120, 127, 127, 138, 138, 140, 140, 163, 163, 170, 170, 181, 181, 193, 193, 196, 196, 204, 204, 206, 206, 209, 209, 243, 243]}, "dispersion_cm-1": {"(ζ, 0, 0)": {"ζ = 0": [0, 0, 0, 83, 87, 105, 113, 131, 133, 135, 139, 140, 144, 148, 163, 164, 169, 174, 177, 180, 190, 193, 202, 206, 209, 225, 226, 227, 247, 247], "ζ = 1/2*": [54, 56, 85, 89, 95, 106, 107, 134, 139, 143, 143, 147, 148, 154, 163, 163, 170, 176, 179, 185, 186, 201, 201, 208, 209, 218, 220, 225, 243, 243], "ζ = 1": [79, 79, 90, 90, 112, 112, 120, 120, 145, 145, 151, 151, 157, 157, 171, 171, 180, 180, 184, 184, 193, 193, 205, 205, 207, 207, 217, 217, 239, 239]}, "(0, ζ, 0)": {"ζ = 0": [0, 0, 0, 83, 87, 105, 113, 131, 133, 135, 139, 140, 144, 148, 163, 164, 169, 174, 177, 180, 190, 193, 202, 206, 209, 225, 226, 227, 247, 247], "ζ = 1/2*": [37, 38, 63, 73, 92, 103, 120, 120, 125, 127, 139, 141, 151, 151, 163, 164, 168, 173, 180, 184, 184, 189, 200, 208, 214, 218, 226, 229, 247, 248], "ζ = 1": [60, 60, 73, 73, 102, 102, 121, 121, 123, 123, 133, 133, 150, 150, 165, 165, 169, 169, 177, 177, 190, 190, 206, 206, 215, 215, 227, 227, 249, 249]}, "(0, 0, ζ)": {"ζ = 0": [0, 0, 0, 83, 87, 105, 113, 131, 133, 135, 139, 140, 144, 148, 163, 164, 169, 174, 177, 180, 190, 193, 202, 206, 209, 225, 226, 227, 247, 247], "ζ = 1/2*": [76, 91, 95, 106, 112, 114, 115, 126, 133, 140, 140, 150, 151, 152, 157, 163, 178, 180, 187, 192, 196, 196, 198, 211, 213, 214, 214, 224, 239, 245], "ζ = 1": [88, 88, 95, 95, 120, 120, 127, 127, 138, 138, 140, 140, 163, 163, 170, 170, 181, 181, 193, 193, 196, 196, 204, 204, 206, 206, 209, 209, 243, 243]}}, "density_of_states": {"bin_width_cm-1": 20, "percent_of_modes": [0, 0, 1, 5, 7, 9, 12, 12, 14, 14, 16, 4, 6]}, "mean_frequency_cm-1": 162, "mean_frequency_by_element_cm-1": {"Zr": 163, "Ga": 161}, "debye_temperature_of_the_mean_frequency_K": 310, "widest_gap_cm-1": 10, "branch_groups": [{"branches": 28, "range_cm-1": [0, 229], "kinetic_energy_percent": {"Ga": 59, "Zr": 41}}, {"branches": 2, "range_cm-1": [239, 249], "kinetic_energy_percent": {"Ga": 81, "Zr": 19}}], "zero_point_energy_meV_per_atom": 30.1, "vibrational_free_energy_meV_per_atom": {"50 K": 30, "100 K": 26, "200 K": 8, "298 K": -21, "600 K": -154, "1000 K": -390}, "vibrational_entropy_J_per_K_mol_atoms": {"50 K": 2.5, "100 K": 10.4, "200 K": 24.0, "298 K": 33.1, "600 K": 50.1, "1000 K": 62.7}, "isochoric_heat_capacity_J_per_K_mol_atoms": {"50 K": 6.5, "100 K": 16.1, "200 K": 22.1, "298 K": 23.6, "600 K": 24.6, "1000 K": 24.8}, "isochoric_specific_heat_at_298_K_J_per_g_K": 0.302, "mean_on_site_force_constant_N_per_m": {"Zr": 154, "Ga": 117}, "rms_displacement_along_one_axis_at_298_K_Å": {"Zr": 0.067, "Ga": 0.079}, "rms_displacement_along_one_axis_at_0_K_Å": {"Zr": 0.036, "Ga": 0.041}, "rms_displacement_by_axis_at_298_K_Å": {"Zr": {"a": 0.067, "b": 0.067, "c": 0.068}, "Ga": {"a": 0.078, "b": 0.078, "c": 0.082}}}, "structure": {"cell": {"a": 9.459, "b": 13.804, "c": 5.497}, "sites": [["Zr", "16b", 0.0714, 0.198, 0], ["Ga", "8a", 0, 0, 0.1412], ["Ga", "16b", 0.0703, 0.1169, 0.5093]], "relaxed_in": "r²SCAN", "starting_structure": "a calculated one from the Materials Project"}, "ground_state": {"method": "r²SCAN", "program": "dft", "energy_above_hull_meV_per_atom": 0, "magnetic_order": "none"}, "notes_on_the_results": {"notes": ["The zone's boundary is listed only where a wave doubles the cell. The softest mode there has 66% of its kinetic energy on Ga and 34% on Zr. Ga moves furthest."]}, "run_times": {"this_property": ["r²SCAN single point (10 atoms, 480 k-points): 53 s on 4 vCPUs (Intel Xeon).", "r²SCAN single point, 71 runs: from 18 s (10 atoms, 480 k-points) to 2.0 min (20 atoms, 240 k-points) on 16 vCPUs, summing to 83 min.", "phonopy, phonon spectrum and thermal properties from given force constants (10 atoms): 2 s on 4 vCPUs (Intel Xeon).", "phonopy, phonon density of states from given force constants (10 atoms): 2 s on 4 vCPUs (Intel Xeon).", "phonopy, phonon dispersion from given force constants (10 atoms): 1 s on 4 vCPUs (Intel Xeon).", "Together these used 22 vCPU-hours."]}}